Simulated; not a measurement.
{"fragment": "N2H4", "formula": "H4N2", "face": "Mo(111)", "about": "Part of a network of reactions for the thermal atomic layer deposition of Mo on itself. The slab was cut from the crystal at rev-vdW-DF2's lattice (a = 3.149 Å), and is 9.7 Å thick, with its lowest 50% of atoms held. In rev-vdW-DF2 its surface energy is 8% above that of the lowest face that was tried, (110). In rev-vdW-DF2's tests of this slab with Cl, CO and an adatom, a finer k-mesh than the energies' moved an energy of adsorption by up to 0.03 eV (1.5%), a wider cell (where the site was the same) by 0.010 eV (0.6%), and more held layers by 0.06 eV (3.7%), where the percentages are of those energies' mean size.", "method": "Plane-wave PAW DFT. rev-vdW-DF2 made the structures and vibrations, from starts that learned potentials proposed, and r²SCAN+rVV10, optB88-vdW and RPBE are single points on those structures. optB88-vdW is close kin to rev-vdW-DF2, so their agreement shows little, and RPBE has no dispersion, so it binds large fragments too weakly. A star marks what is adsorbed. Each fragment is alone in its cell on a clean face, where a film that grows is crowded and rough. Energies are electronic, with no zero-point energy unless they say so. The slab is Mo84, with its lowest 42 atoms held, in a cell of 1.20 nm² by 27.5 Å, with a dipole correction. Its k-mesh is 2×2 shifted for structures and 3×3 shifted for energies, which are extrapolated from a Gaussian smearing of 0.2 eV. Each energy had a search for lower electronic states. rev-vdW-DF2's also tested for a magnet, and the other methods have spin only where it found one. Free molecules and solids were relaxed in rev-vdW-DF2 too, in cells and meshes of their own, and each method has one cutoff for them and the slab. Atoms count as bonded within 1.22 times the sum of their covalent radii plus 0.1 Å, and hollows of different stacking aren't told apart. Wavenumbers are with the slab held still, so by the reduced mass the stretch of a bond to one of its atoms is too low, by up to about half where that atom is much the lighter.", "search": "The learned potential PET-MAD relaxed 40 starts, which were made by docking it at random sites. It then tried 16 changes to the lowest. Another learned potential relaxed 96 more starts. DFT relaxed 5 of the proposed structures.", "known_errors": ["Against 9 binding energies of H, O and small molecules on Ru, Rh and Ir, derived from measurements, the mean absolute error was 0.33 eV (29% of the mean size) in rev-vdW-DF2, 0.49 (43%) in r²SCAN+rVV10, 0.33 (29%) in optB88-vdW and 0.29 (25%) in RPBE. In rev-vdW-DF2, all of them were too strong. RPBE's error is mostly that of NH₃ and two alkanes, which it binds too weakly or not at all. In rev-vdW-DF2, 7 differences between them of over 0.2 eV (0.61 on average) were 25% off, and 100% had the right sign. So rev-vdW-DF2 missed our pass mark (0.2 eV and 25%, with differences under 50% off and 85% right in sign). Trends between faces are barely tested. No measured case had a halogen, a precursor or a large ligand, or was on Mo or a compound.", "A random 75 early fragments were searched again, about three times as hard and from another seed. In rev-vdW-DF2 that found a state over 0.1 eV lower (3% of a mean formation energy) in 6 of them, by at most 0.8 eV. The larger ones among them had had about 50 to 65 starts on PET-MAD, where later ones have 112."], "adsorption_energy_eV": {"reaction": "N2H4(g) → N2H4*", "rev-vdW-DF2": -1.47, "r²SCAN+rVV10": -1.61, "optB88-vdW": -1.46, "RPBE": -0.7, "range": "0.91 eV, 69% of their mean size (0.15 eV without RPBE)", "signs": "agree"}, "formation_energy_eV": {"reaction": "2 NH3(g) → N2H4* + H2(g)", "rev-vdW-DF2": 0.42, "r²SCAN+rVV10": 0.44, "optB88-vdW": 0.43, "RPBE": 1.31, "range": "0.89 eV, 137% of their mean size (0.02 eV without RPBE)", "signs": "agree"}, "desorption": {"about": "Whole, by detailed balance with an ideal gas, assuming that every collision sticks with no barrier, on 15 sites a nm². It may react sooner. The adsorbate's atoms vibrate harmonically on a rigid slab, with imaginary modes and those under 50 cm⁻¹ raised to that, which understates the entropy of what is loosely bound.", "°C": [200, 300, 400], "rev-vdW-DF2_zero_point_change_on_adsorbing_eV": 0.05, "free_energy_of_adsorption_at_10_Pa_eV": {"rev-vdW-DF2": [-0.22, 0.03, 0.29], "r²SCAN+rVV10": [-0.35, -0.1, 0.15], "optB88-vdW": [-0.2, 0.05, 0.3], "RPBE": [0.56, 0.81, 1.06]}, "log10_rate_constant_per_s": {"rev-vdW-DF2": [1.8, 4.4, 6.2], "r²SCAN+rVV10": [0.4, 3.2, 5.2], "optB88-vdW": [2.0, 4.6, 6.3], "RPBE": [10.1, 11.2, 12.0], "range": [9.7, 8.0, 6.8], "range_without_RPBE": [1.6, 1.4, 1.1]}}, "in_rev-vdW-DF2": {"bonded": "N to 1 Mo (×2)", "bonds_to_the_slab_Å": {"N1–Mo(s)": [2.4], "N4–Mo(s)": [2.41]}, "own_bonds_Å": {"N1–H2": 1.03, "N1–H3": 1.03, "N1–N4": 1.47, "N4–H5": 1.03, "N4–H6": 1.04}, "bader_charge_e": -0.05, "bader_charges_e": {"N1": -0.74, "H2": 0.37, "H3": 0.36, "N4": -0.75, "H5": 0.35, "H6": 0.36}, "work_function_eV": {"clean": 4.27, "with_it": 3.45}, "d_band_centre_of_the_bonded_atoms_when_clean_eV": -0.09, "largest_move_of_a_slab_atom_Å": 0.11, "wavenumbers_cm-1": "96 154 180 228 301 447 552 833 1063 1069 1243 1286 1523 1543 3046 3207 3297 3304", "poses_and_their_eV_above_it_on_the_structures_mesh": [["N to 1 Mo (×2)", 0.0], ["N to 1 Mo (×2)", 0.17], ["N to 1 Mo", 0.23]], "structure_Å": "N1 0.00 0.00 1.95; H2 -1.03 0.03 2.04; H3 0.41 0.41 2.81; N4 0.38 -1.41 1.86; H5 0.37 -1.84 2.80; H6 1.35 -1.42 1.49; Mo(s) 0.47 1.39 0.05; Mo(s) -0.37 -2.84 0.06"}, "run_times": ["a search for a fragment's poses with the learned potential PET-MAD (90 atoms): 214 s on 16 vCPUs (Intel Xeon).", "relaxations with a learned potential, and not DFT (90 atoms): 16 s on one shared H100.", "rev-vdW-DF2 relaxation of a slab, 6 runs (84 to 90 atoms): 71 to 443 s each on 16 vCPUs (AMD EPYC, Intel Xeon).", "rev-vdW-DF2 single point on a slab, with a search for lower electronic states, 3 runs (84 to 90 atoms): 73 to 671 s each on 16 vCPUs (AMD EPYC, Intel Xeon).", "r²SCAN+rVV10 single point on a slab, with a search for lower electronic states, 2 runs (84 to 90 atoms): 220 to 379 s each on 16 vCPUs (AMD EPYC, Intel Xeon).", "optB88-vdW single point on a slab, with a search for lower electronic states, 2 runs (84 to 90 atoms): 70 to 114 s each on 16 vCPUs (AMD EPYC, Intel Xeon).", "RPBE single point on a slab, with a search for lower electronic states, 2 runs (84 to 90 atoms): 80 to 105 s each on 16 vCPUs (AMD EPYC, Intel Xeon).", "rev-vdW-DF2 force constants of an adsorbate by finite differences in the DFT code (90 atoms): 2,471 s on 16 vCPUs (Intel Xeon)."]}